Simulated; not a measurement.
{"formula": "Nb3Rh3Pd2", "space_group": "Pmmm", "property": "optical response and colour of a metal", "method": {"name": "r²SCAN", "program": "dft", "known_error": "In our tests on 21 metals, its reflectance near 633 nm missed the measured one by 4 percentage points in the median, but by 19 to 28 in copper, TiN and AuAl₂, and in an earlier test by 38 in VN."}, "notes": ["The spectrum is that of independent particles, without local fields or spin–orbit coupling. The free electrons' damping isn't calculated, but taken as 0.1 eV. The transitions between bands are smeared by 0.1 eV, and their lifetimes, which would smooth peaks and dips, are left out.", "A reflectance is a flat surface's at normal incidence, and the colour is that of its mirror reflection in daylight. They and ε are means over polarisations. The film is free-standing and has that mean ε, and the sunlight is AM1.5G. The sphere is far smaller than the wavelength, and a value for a range is a mean over photon energy.", "The lowest plasmon is taken as the first energy at which ε₁ rises through zero with an ε₂ under 2, or under 5 if that zero is sharp. The strongest peak of energy loss can lie far higher. Over 8 eV ε₁ often grazes zero, so the plasmon can be many eV wide, and another zero could have counted. Its energy hasn't been tested against measurement."], "values": {"unscreened_plasma_energy_of_free_electrons_eV": 4.46, "least_unscreened_plasma_energy_over_polarisations_eV": 3.54, "polarisation_of_plasmon_and_onset": "along a", "lowest_plasmon_eV": 9.79, "interband_onset_eV": null, "reflectance_percent": {"450 nm": 61, "550 nm": 65, "633 nm": 67, "650 nm": 67}, "permittivity_at_633_nm": {"ε1": -6.3, "ε2": 39}, "interband_ε2": {"0.5 eV": 93, "0.75 eV": 63, "1 eV": 46, "1.25 eV": 52, "1.5 eV": 50, "2 eV": 38, "3 eV": 20, "5 eV": 10}, "plasmonic_quality_−ε1/ε2_at_633_nm": 0.16, "colour_CIELAB": {"L*": 85, "a*": 0, "b*": 4, "C*": 4}, "sunlight_absorbed_by_an_opaque_piece_percent": 34, "daylight_through_a_10_nm_film_percent": 12, "width_of_hyperbolic_range_eV": 0.0, "absorption_of_a_small_sphere_in_water_um2_per_um3": {"400 to 700 nm": 9.7, "700 to 1350 nm": 2.9}, "mean_interband_ε2_from_800_to_2500_nm": 57}, "structure": {"cell": {"a": 3.94, "b": 3.965, "c": 7.836}, "sites": [["Nb", "1a", 0, 0, 0], ["Nb", "2s", 0.5, 0, 0.2623], ["Rh", "1c", 0, 0, 0.5], ["Rh", "1f", 0.5, 0.5, 0], ["Rh", "1h", 0.5, 0.5, 0.5], ["Pd", "2r", 0, 0.5, 0.2551]], "relaxed_in": "r²SCAN", "starting_structure": "a calculated one from the Alexandria database"}, "ground_state": {"method": "r²SCAN", "program": "dft", "energy_above_hull_meV_per_atom": 64, "magnetic_order": "none"}, "notes_on_the_results": {"notes": ["The free electrons' plasma energy is 4.46 eV (4.9 along a, 4.8 along b and 3.5 along c). The plasmon is given for light polarised along a, where the crystal conducts best. That polarisation's ε₁ first rises through zero at 1.05 eV, but with an ε₂ of 50 that is too damped to count as a plasmon. The lowest zero that is sharp, or has little loss, is the plasmon at 9.79 eV.", "For light polarised along a, the ε₂ of the transitions between bands is already over 1 at 0.3 eV, the lowest energy that is looked at, so no onset is given. A clear window, in which it stays under 1 just above the plasmon, is looked for only where the plasmon lies under 5 eV.", "At 633 nm, depending on the polarisation, it reflects 70% along a, 64% along b and 66% along c, a contrast of 6 points.", "The absorption of a small sphere of it in water has no strong, clear peak between 0.5 and 5 eV, but rises to 46 μm² per μm³ by 5 eV. The sphere's plasmon needs ε₁ near −3.5 and a small ε₂.", "From 2.65 eV to 3.35 eV, ε₁ is negative for one polarisation and positive for another, and that is the widest of several such stretches. But to count as hyperbolic it has to be larger in size than ε₂ in both, and no such range is 0.05 eV wide. Within that stretch it comes nearest at 3.08 eV, where ε is −6.7 + 19i along a, 5.0 + 21i along b and −8.1 + 20i along c."]}, "run_times": {"this_property": ["r²SCAN single point with independent-particle optics (8 atoms, 486 k-points, 143 bands, k·p interpolation between the k-points): 3.3 min on 4 vCPUs (Intel Xeon)."]}}